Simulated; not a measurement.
{"formula": "Y3Zn3Si2", "space_group": "Cmcm", "property": "optical response and colour of a metal", "method": {"name": "r²SCAN", "program": "dft", "known_error": "In our tests on 21 metals, its reflectance near 633 nm missed the measured one by 4 percentage points in the median, but by 19 to 28 in copper, TiN and AuAl₂, and in an earlier test by 38 in VN."}, "notes": ["The spectrum is that of independent particles, without local fields or spin–orbit coupling. The free electrons' damping isn't calculated, but taken as 0.1 eV. The transitions between bands are smeared by 0.1 eV, and their lifetimes, which would smooth peaks and dips, are left out.", "A reflectance is a flat surface's at normal incidence, and the colour is that of its mirror reflection in daylight. They and ε are means over polarisations. The film is free-standing and has that mean ε, and the sunlight is AM1.5G. The sphere is far smaller than the wavelength, and a value for a range is a mean over photon energy. The dip is the lowest clear local minimum from 390 to 750 nm, and its place is only rough.", "The lowest plasmon is taken as the first energy at which ε₁ rises through zero with an ε₂ under 2, or under 5 if that zero is sharp. The strongest peak of energy loss can lie far higher. Over 8 eV ε₁ often grazes zero, so the plasmon can be many eV wide, and another zero could have counted. Its energy hasn't been tested against measurement."], "values": {"unscreened_plasma_energy_of_free_electrons_eV": 2.85, "least_unscreened_plasma_energy_over_polarisations_eV": 2.26, "polarisation_of_plasmon_and_onset": "along a", "lowest_plasmon_eV": 14.22, "interband_onset_eV": null, "reflectance_percent": {"450 nm": 41, "550 nm": 49, "633 nm": 52, "650 nm": 51}, "permittivity_at_633_nm": {"ε1": 1.2, "ε2": 19}, "dip_in_reflectance": {"wavelength_nm": 400, "reflectance_percent": 36}, "interband_ε2": {"0.5 eV": 57, "0.75 eV": 30, "1 eV": 19, "1.25 eV": 21, "1.5 eV": 21, "2 eV": 18, "3 eV": 9.1, "5 eV": 9.4}, "colour_CIELAB": {"L*": 75, "a*": 0, "b*": 8, "C*": 8}, "sunlight_absorbed_by_an_opaque_piece_percent": 49, "daylight_through_a_10_nm_film_percent": 30, "width_of_hyperbolic_range_eV": 0.0, "absorption_of_a_small_sphere_in_water_um2_per_um3": {"400 to 700 nm": 19, "700 to 1350 nm": 6.3}, "mean_interband_ε2_from_800_to_2500_nm": 27}, "structure": {"cell": {"a": 4.037, "b": 10.85, "c": 15.226}, "sites": [["Y", "4c", 0, 0.0715, 0.25], ["Y", "8f", 0, 0.3571, 0.0917], ["Zn", "4c", 0, 0.7955, 0.25], ["Zn", "8f", 0, 0.0731, 0.0565], ["Si", "8f", 0, 0.3459, 0.6175]], "relaxed_in": "r²SCAN", "starting_structure": "a calculated one from the Alexandria database"}, "ground_state": {"method": "r²SCAN", "program": "dft", "energy_above_hull_meV_per_atom": 43, "magnetic_order": "none"}, "notes_on_the_results": {"notes": ["The free electrons' plasma energy is 2.85 eV (3.7 along a, 2.4 along b and 2.3 along c). The plasmon is given for light polarised along a, where the crystal conducts best. That polarisation's ε₁ first rises through zero at 0.81 eV, but with an ε₂ of 16 that is too damped to count as a plasmon. The lowest zero that is sharp, or has little loss, is the plasmon at 14.22 eV.", "Up to 8 eV, the mean ε₂ of the transitions between bands has a local peak of 11 at 4.0 eV. For light polarised along a, the ε₂ of the transitions between bands is already over 1 at 0.3 eV, the lowest energy that is looked at, so no onset is given. A clear window, in which it stays under 1 just above the plasmon, is looked for only where the plasmon lies under 5 eV.", "At 633 nm, by axis, ε is −2.7 + 20i along a, 1.6 + 17i along b and 4.6 + 19i along c. Depending on the polarisation, it reflects 56% along a, 49% along b and 50% along c, a contrast of 7 points.", "The absorption of a small sphere of it in water has no strong, clear peak between 0.5 and 5 eV, but rises to 53 μm² per μm³ by 5 eV. The sphere's plasmon needs ε₁ near −3.5 and a small ε₂.", "From 1.89 eV to 2.56 eV, ε₁ is negative for one polarisation and positive for another, and that is the widest of several such stretches. But to count as hyperbolic it has to be larger in size than ε₂ in both, and no such range is 0.05 eV wide. Within that stretch it comes nearest at 2.16 eV, where ε is −3.4 + 14i along a, 2.5 + 14i along b and −0.21 + 18i along c."]}, "run_times": {"this_property": ["r²SCAN single point with independent-particle optics (16 atoms, 192 k-points, 205 bands, k·p interpolation between the k-points): 61 s on 16 vCPUs (AMD EPYC)."]}}